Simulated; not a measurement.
{"formula": "CuMnP2O7", "space_group": "C2", "property": "orbital make-up of the electronic states", "method": {"name": "r²SCAN+U (U = 1.7 eV on Mn), with Löwdin's projections of the states", "program": "our DFT code", "known_error": "In our tests on eleven compounds of Cr to Ni, VASP's U, which acts on other orbitals than our DFT code's, gave the d states 1 to 9 points more of the valence edge, in one made the lowest empty state another band's, and moved the d states' centre up by up to 0.4 eV and the anion's p down by up to 0.6 in the five where those were compared, while another choice of orbitals often changes a share by 10 to 60% of itself."}, "notes": ["Our DFT code projects the states on free atoms' orbitals, made orthogonal by Löwdin's method, and our own script averages over energy, so counts and shares are approximate.", "A shell's centre is the mean energy of the middle 80% of its filled states, over all its element's atoms, and its marks are the means around their 10% and 90% points. Its count includes its share of the bonds, so a formally empty shell has one too.", "What a shell has below the lowest energy that is counted, as in the 2s bands of N, O and F, is left out, so its count can be short.", "Energies are from the valence-band top, and states are counted down to −12 eV. A shell may have gaps between its marks, so its centre is a mean and needn't be a level. Weight in a distant band can pull a mark far out, and the centre too.", "The U lowers the filled states of the shell that it acts on and raises the empty ones, so these figures depend on its size.", "The shares of the highest filled and the lowest empty state are means over any states that are degenerate with them. Those within 0.3 eV can differ, since a flatter band nearby can outweigh that state.", "The rest of the states lies in shells that aren't named, such as most elements' outer s, or in no orbital, as between the atoms. Most metals' empty p shells aren't projected on, so their neighbours' counts and shares take in part of that weight.", "The remaining notes are on the crystal's structure and ground state.", "r²SCAN binds monovalent Cu in oxides too weakly against divalent Cu and the metal, by about 0.1 eV for each Cu atom in our test against measurement. So it makes Cu₂O unstable against CuO and Cu, though the real one is stable.", "r²SCAN+U can choose the wrong magnetic order, or give one to a crystal that really has none."], "caution": "The crystal's structure or ground state is in some doubt; see the notes after the results.", "structure": {"cell": {"a": 6.745, "b": 8.393, "c": 4.53, "beta": 106.49}, "sites": [["Cu", "2a", 0, 0, 0], ["Mn", "2a", 0, 0.3825, 0], ["P", "4c", 0.209, 0.6932, 0.4079], ["O", "2b", 0, 0.6932, 0.5], ["O", "4c", 0.1217, 0.1874, 0.2835], ["O", "4c", 0.2147, 0.8474, 0.2308], ["O", "4c", 0.2144, 0.5466, 0.2183]], "relaxed_in": "r²SCAN+U (U = 1.7 eV on Mn)", "starting_structure": "a calculated one from the Open Quantum Materials Database"}, "values": {"filled_shells": {"Cu 3d": {"electrons_per_atom": 9.2, "centre_eV": -2.38, "lower_mark_eV": -4.9, "upper_mark_eV": -1.2}, "Mn 3d": {"electrons_per_atom": 5.1, "centre_eV": -2.5, "lower_mark_eV": -5.4, "upper_mark_eV": -0.6}, "P 3p": {"electrons_per_atom": 0.9, "centre_eV": -6.63, "lower_mark_eV": -8.5, "upper_mark_eV": -3.3}, "O 2p": {"electrons_per_atom": 4.9, "centre_eV": -4.52, "lower_mark_eV": -7.8, "upper_mark_eV": -1.9}}, "shares_within_0.3_eV_of_the_valence_band_top_percent": {"Mn 3d": 53, "O 2p": 32, "Cu 3d": 8, "P 3p": 1, "the rest": 6}, "shares_within_0.3_eV_of_the_conduction_band_bottom_percent": {"Cu 3d": 65, "O 2p": 26, "Mn 3d": 4, "P 3p": 1, "the rest": 4}, "shares_of_the_highest_filled_state_percent": {"Mn 3d": 54, "O 2p": 37, "Cu 3d": 3, "P 3p": 1, "the rest": 5}, "shares_of_the_lowest_empty_state_percent": {"Cu 3d": 72, "O 2p": 21, "P 3p": 1, "the rest": 5}}, "ground_state": {"method": "r²SCAN+U", "program": "our DFT code", "energy_above_hull_meV_per_atom": 30, "magnetic_order": "antiferromagnetic"}, "notes_on_the_results": {"notes": ["The remaining notes are on the crystal's structure and ground state.", "The crystal lies 30 meV per atom above another structure of this formula, one built by analogy with a form of ZnMnP₂O₇, in space group P2_1/c.", "The crystal has moments on Cu, which has no U, and in our tests on such compounds the gap in r²SCAN+U was typically a third of HSE06's."]}, "run_times": {"this_property": ["Our DFT code, r²SCAN+U single point with density of states (22 atoms, 144 k-points, 847-point k-mesh for the density of states, spin-polarised): 92 s on 16 vCPUs (AMD EPYC)."]}}